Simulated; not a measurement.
{"property": "cleavage", "host": "Zr", "host_structure": "hcp", "plane": "(1 0 -1 0)", "series": ["The cleavage of hcp Zr", "The cleavage of hcp crystals on (1 0 -1 0)"], "definition": "The work of separation is the energy to part the crystal at a cut, per unit area, and so is the sum of the two new faces' energies. The rigid one moves the two sides apart with no atom relaxed, and the traction is its slope with the opening. The cut is the one with the lowest relaxed work that was found in the plane's own cell, and the lowest work also counts any wider cell that was searched. Griffith's toughness is the stress intensity at which a sharp mode-I crack on this plane releases the lowest work, by anisotropic elasticity in plane strain. It is given as a range over the directions of the crack's front. It leaves out lattice trapping and plastic flow, so a ductile metal's real toughness is far higher. The z axis is the plane's normal, so a slab's upper face is (1 0 -1 0).", "method": "r²SCAN in VASP 6.6.1 (a patched build), on 12 atoms that are 16.9 Å thick, in a cell of 3.25 × 5.15 Å, with about 12.5 Å of vacuum once they're apart. The learned potential PET-MAD ranked 3 cuts of the plane's own cell, and searched the lowest for other forms, in 100 relaxations from shakes and bursts of heat. It searched 3 doubled cells and the 2×2 one likewise, for reconstructions and stepped cuts, in 550 more. r²SCAN then relaxed the starts that are listed, and every value and structure here is DFT's. No atom was added or removed, and a reconstruction of a longer period would be missed. Proposed forms in which a layer peels off, or a whole dense plane of a clean face slides onto other sites, were left out, since in a metastable crystal they begin another phase. The slab's middle, with 4 of its atoms, was held as in the crystal. The rest was relaxed on 72 k-points, and the energy is on 180 k-points, with Methfessel–Paxton smearing of 0.16 eV and, where its faces differ, a dipole correction. A relaxation had that only if the slab has a gap and its two vacuum levels differ by over 1 eV. The closed cell has the same points in the plane, and its cut was opened by lengthening its third vector, with fewer points along that as it opens, which can move the curve's tail by up to 3% of the work. All values are from plane waves to 600 eV and the PAW dataset Zr_sv_GW. Stresses were corrected for the basis's Pulay stress. Moments, parallel on each face, were tried on any d elements among the atoms that lose bonds. A magnetic state is given if it's over 4 meV lower, so where moments are just setting in, a traction can be too high by a few per cent of the peak. PBEsol, RPBE and r²SCAN+rVV10 repeated the key energies, and the traction at r²SCAN's peak, as single points on its structures, strained to their own lattices, but for r²SCAN+rVV10, which is on r²SCAN's. The other functionals had the starting moments of r²SCAN's magnetic states, and tried no others. Bader's charges aren't given, since this crystal's density seems to have maxima between its atoms, each of which critic2 gives to one neighbour by chance. Neighbours are listed out to 3.89 Å, or to 1.22 times the nearest one's distance if that is more, and gaps are those on the k-mesh. There is no spin–orbit coupling, zero-point motion or temperature.", "known_errors": "The main method missed its check against published measurements, most of them taken from abstracts or at second hand: Griffith's toughness was off by 64% (1.3 MPa√m) at the median of 12 measured planes of metallic crystals, and too low in 9, as plastic flow adds to the real one, and the order was right in 60% of the pairs whose measurements differ by over 30%. The plane of lowest toughness was one that is seen to cleave most readily in 36 of 47 crystals. In a sample of planes, a finer k-mesh or a thicker slab moved the work by under 1%, but by 3% where a face reconstructs deeply. Single points in a second code, our DFT code, on the same structures gave most works within 2%, and all within about 4%. With dispersion a slab still attracts its images: twice the vacuum raised such functionals' works by up to 0.013 J/m², which is 3% of a layered crystal's. A harder search of the wider cells was then added wherever a wider form competes, except in metallic elements, but such a plane may have a still lower one. The traction is that of the cut of the lowest rigid work, and on the learned potential another cut's peak is over 10% lower in 4% of planes.", "doubts": ["Some of these results are doubtful; see the notes after them."], "rigid_work_of_separation_J_per_m2": {"r2SCAN": 3.62, "PBEsol": 3.71, "RPBE": 3.17, "r2SCAN+rVV10": 3.99}, "relaxed_work_of_separation_J_per_m2": {"r2SCAN": 3.57, "PBEsol": 3.66, "RPBE": 3.12, "r2SCAN+rVV10": 3.94}, "agreement_on_the_lowest_work": "The methods span 0.82 J/m², or 23% of their mean size.", "peak_traction_GPa": {"r2SCAN": 17.6, "PBEsol": 17.7, "RPBE": 15.4, "r2SCAN+rVV10": 18.5}, "agreement_on_the_traction": "The methods span 3.1 GPa, or 18% of their mean size.", "opening_at_the_peak_r2SCAN_ang": 0.8, "Griffith_toughness_r2SCAN_MPa_sqrt_m": [0.64, 0.67], "stiffness_along_the_normal_r2SCAN_GPa": 153, "cut": {"bonds_broken_in_the_cell": "2 Zr–Zr of 3.19 Å, 4 Zr–Zr of 3.25 Å", "outermost_atoms": "1 Zr on both faces", "gap_between_its_atomic_planes_ang": 1.87, "bonds_broken_per_nm2": 35.9, "rigid_work_per_broken_bond_r2SCAN_eV": 0.63}, "perfect_crystal_r2SCAN": {"space_group": "P6_3/mmc (194)", "conventional_cell_to_which_the_indices_refer": {"a_ang": 3.246, "c_ang": 5.153, "gamma": 120.0}, "atoms": [{"element": "Zr", "neighbours_ang": "6 Zr at 3.186, 6 Zr at 3.246"}]}, "rigid_opening_r2SCAN": {"columns": ["opening_ang", "energy_J_per_m2", "traction_GPa", "largest_moment_muB"], "rows": ["0 | 0.0 | -0.03 | –", "0.15 | 0.059 | 7.58 | –", "0.3 | 0.216 | 12.6 | –", "0.45 | 0.429 | 15.4 | –", "0.6 | 0.674 | 17.0 | –", "0.8 | 1.023 | 17.6 | –", "1.05 | 1.457 | 16.9 | –", "1.4 | 2.004 | 14.3 | –", "1.9 | 2.615 | 10.2 | –", "2.6 | 3.16 | 5.66 | –", "3.6 | 3.494 | 1.66 | 0.17", "apart | 3.617 | – | 0.18"]}, "starts_on_the_coarser_mesh_r2SCAN": [{"start": "the rigid cut", "work_J_per_m2": 3.66}, {"start": "the rigid cut", "cut": {"bonds_broken_in_the_cell": "8 Zr–Zr of 3.19 Å, 4 Zr–Zr of 3.25 Å", "outermost_atoms": "1 Zr on both faces", "shape": "the sides interlock by 0.94 Å"}, "work_J_per_m2": 6.23}, {"start": "the rigid cut", "cut": {"bonds_broken_in_the_cell": "4 Zr–Zr of 3.19 Å, 4 Zr–Zr of 3.25 Å", "outermost_atoms": "1 Zr on both faces", "gap_between_its_atomic_planes_ang": 0.94}, "work_J_per_m2": 4.23}, {"start": "a trial of moments", "work_J_per_m2": 3.57, "ended": "as the one given"}, {"start": "a shake of the best", "work_J_per_m2": 3.57}, {"start": "the potential's lowest", "cells": 2, "work_J_per_m2": 3.66}], "relaxed_slab_r2SCAN": {"work_function_eV": 3.73, "moment_muB_per_cell": 1.88, "outermost_atoms_of_either_face": [{"element": "Zr", "depth_ang": 0.0, "moved_outwards_ang": -0.12, "moved_sideways_ang": 0.0, "neighbours_ang": "2 Zr at 3.148, 4 Zr at 3.170, 2 Zr at 3.246", "moment_muB": 0.21}, {"element": "Zr", "depth_ang": 0.88, "moved_outwards_ang": -0.06, "moved_sideways_ang": 0.0, "neighbours_ang": "2 Zr at 3.152, 4 Zr at 3.170, 2 Zr at 3.207, 2 Zr at 3.246", "moment_muB": 0.12}], "structure": {"cell_ang": [[3.246, 0.0, 0.0], [0.0, 5.153, 0.0], [0.0, 0.0, 27.5]], "atoms_ang": ["Zr 0.000 -1.288 6.366", "Zr 1.623 -3.864 7.248", "Zr 1.623 -1.288 9.063", "Zr 3.246 -3.864 10.013", "Zr 3.246 -1.288 11.873", "Zr 4.869 -3.864 12.810", "Zr 4.869 -1.288 14.684", "Zr 6.493 -3.864 15.621", "Zr 6.493 -1.288 17.481", "Zr 8.116 -3.864 18.431", "Zr 8.116 -1.288 20.246", "Zr 9.739 -3.864 21.128"]}}, "notes_on_the_results": {"doubts": ["From either of two starts, a single point for PBEsol's value kept under half the moments of the state that it repeats, so it may be another magnetic state's.", "r²SCAN gave the host's atoms at the faces moments of up to 0.21 μB, though the crystal isn't a magnet. It tends to overstate metals' magnetism."]}, "run_times": ["r²SCAN relaxation of the crystal, in VASP (2 atoms): 543 s on 16 vCPUs (AMD EPYC).", "a search of cuts and their faces on the learned potential PET-MAD (12 atoms): 151 s on 16 vCPUs (AMD EPYC).", "r²SCAN relaxation of a slab, in VASP, 4 runs (12 atoms): 665 to 2,853 s each on 16 vCPUs (AMD EPYC).", "r²SCAN relaxation of a slab, from a shake, in VASP (12 atoms): 3,689 s on 16 vCPUs (AMD EPYC).", "r²SCAN single point of a slab, in VASP, 6 runs (12 atoms): 305 to 11,857 s each on 16 vCPUs (AMD EPYC, Intel Xeon).", "r²SCAN single point of the closed cell, in VASP (12 atoms): 623 s on 16 vCPUs (Intel Xeon).", "r²SCAN single point of a partly opened cut, in VASP, 10 runs (12 atoms): 603 to 4,388 s each on 16 vCPUs (AMD EPYC, Intel Xeon).", "PBEsol relaxation of the crystal, in VASP (2 atoms): 96 s on 16 vCPUs (Intel Xeon).", "PBEsol single point of the closed cell, in VASP (12 atoms): 258 s on 16 vCPUs (AMD EPYC).", "PBEsol single point of a slab, in VASP, 4 runs (12 atoms): 1,023 to 1,671 s each on 16 vCPUs (AMD EPYC, Intel Xeon).", "PBEsol single point of a partly opened cut, in VASP (12 atoms): 398 s on 16 vCPUs (AMD EPYC).", "RPBE relaxation of the crystal, in VASP (2 atoms): 95 s on 16 vCPUs (AMD EPYC).", "RPBE single point of the closed cell, in VASP (12 atoms): 305 s on 16 vCPUs (Intel Xeon).", "RPBE single point of a slab, in VASP, 4 runs (12 atoms): 944 to 1,618 s each on 16 vCPUs (AMD EPYC, Intel Xeon).", "RPBE single point of a partly opened cut, in VASP (12 atoms): 525 s on 16 vCPUs (AMD EPYC).", "r²SCAN+rVV10 single point of the closed cell, in VASP (12 atoms): 785 s on 16 vCPUs (Intel Xeon).", "r²SCAN+rVV10 single point of a slab, in VASP, 3 runs (12 atoms): 2,488 to 5,587 s each on 16 vCPUs (AMD EPYC, Intel Xeon).", "r²SCAN+rVV10 single point of a partly opened cut, in VASP (12 atoms): 1,360 s on 16 vCPUs (AMD EPYC).", "a search of faces in a wider cell on the learned potential PET-MAD, 4 runs (24 to 48 atoms): 180 to 624 s each on 16 vCPUs (AMD EPYC, Intel Xeon).", "r²SCAN relaxation of a slab, in VASP, 2 runs (24 atoms): 1,875 to 2,544 s each on 32 vCPUs (Intel Xeon).", "r²SCAN phonons and stiffness of the unstrained crystal, in VASP (36 atoms): 6,465 s on 32 vCPUs (AMD EPYC)."]}